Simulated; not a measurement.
{"formula": "CuSeO3·2H2O", "space_group": "P2_12_12_1", "property": "refractive index and optical absorption", "method": {"name": "r²SCAN by independent particles, moved to HSE06's gap, without excitons, local fields, phonons or spin–orbit coupling", "program": "dft", "known_error": "We have no test on magnets, and in our tests on 54 other crystals with direct gaps over 1.2 eV, it missed the refractive index measured below the gap by 3% on average."}, "notes": ["The onsets share the error of HSE06's gap. In our tests on nine magnetic oxides of copper, HSE06's gap was always wider than the measured one, by 1.4 eV on average.", "Coordinates of k are in the reciprocal axes of the conventional cell.", "The remaining notes are on the crystal's structure and ground state.", "r²SCAN can choose the wrong magnetic order, or give one to a crystal that really has none."], "caution": "Some of these results are doubtful; see the notes after them.", "structure": {"cell": {"a": 6.606, "b": 7.365, "c": 9.174}, "sites": [["Cu", "4a", 0.2277, 0.0381, 0.4029], ["H", "4a", -0.0105, 0.9491, 0.1576], ["H", "4a", 0.0694, 0.6477, 0.3189], ["H", "4a", 0.1213, 0.3159, 0.5563], ["H", "4a", 0.1901, 0.6238, 0.9592], ["Se", "4a", 0.0224, 0.791, 0.6403], ["O", "4a", 0.002, 0.9793, 0.5315], ["O", "4a", 0.0191, 0.8915, 0.8096], ["O", "4a", 0.046, 0.064, 0.1901], ["O", "4a", 0.1884, 0.2959, 0.4603], ["O", "4a", 0.2228, 0.2177, 0.8618]], "relaxed_in": "r²SCAN", "starting_structure": "a measured one from the Crystallography Open Database"}, "values": {"refractive_index_at_long_wavelengths": 1.71, "electronic_permittivity": 2.93, "refractive_index_at_589_nm": 1.74, "refractive_index_at_589_nm_by_polarisation": {"along a": 1.74, "along b": 1.75, "along c": 1.73}, "birefringence_at_long_wavelengths": 0.018, "birefringence_at_589_nm": 0.024, "abbe_number": 33, "onset_of_direct_absorption_at_1_per_μm_eV": 4.17, "onset_above_band_gap_eV": 0.02, "onset_of_direct_absorption_at_10_per_μm_eV": 4.35, "direct_absorption_at_589_nm_per_μm": 0, "efficiency_of_an_ideal_solar_cell_0.5_μm_thick_by_direct_absorption_percent": 0.0}, "measured": ["Measured: refractive index 1.732 (chalcomenite, at 589 nm)."], "ground_state": {"method": "r²SCAN", "program": "dft", "energy_above_hull_meV_per_atom": 0, "magnetic_order": "antiferromagnetic"}, "notes_on_the_results": {"notes": ["Every transition is moved up by 2.40 eV, which makes the least direct gap 4.17 eV, as in HSE06. The band gap in HSE06 is 4.15 eV, and without phonons nothing is absorbed between the two.", "The transition across r²SCAN's least direct gap, at a point near k = (0.4, 0.17, 0), is weak: its Kane energy 2|p|²/m is 0.02 eV, as a mean over polarisations (0.03 along a, 0.01 along b and 0.02 along c). No transition at that point up to 3.0 eV higher has a mean Kane energy of 1 eV.", "Up to 11 eV, the mean ε₂, smoothed by 0.1 eV, has peaks of 1.2 at 4.5 eV, 1.0 at 5.1 eV, 0.76 at 6.3 eV and 2.8 at 9.1 eV.", "The shift exceeds the gap that it corrects, so the strength of the absorption near the edge is uncertain. Where that absorption is strong, the index is uncertain too, even at long wavelengths. In a magnet one shift for all transitions is crude, and those within an ion's own shell, which colour many such crystals, are missing.", "The remaining notes are on the crystal's structure and ground state.", "Without a U, the gap in r²SCAN of a compound with moments on an open d shell can be several times too narrow."]}, "run_times": {"this_property": ["HSE06 single point with band energies (44 atoms, 24 k-points, bands at 8 k-points, spin-polarised): 2.8 min on 16 vCPUs (AMD EPYC).", "r²SCAN single point with independent-particle optics (44 atoms, 96 k-points, 48-point k-mesh for the optics, 246 bands, k·p interpolation between the k-points, spin-polarised): 2.6 min on 16 vCPUs (AMD EPYC).", "r²SCAN single point with independent-particle optics (44 atoms, 96 k-points, 1 k-point for the optics, 58 empty bands, spin-polarised): 2.5 min on 16 vCPUs (AMD EPYC).", "Together these used 2.1 vCPU-hours."]}}